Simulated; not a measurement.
{"formula": "Ni2IrZn4", "space_group": "I4/mmm", "property": "orbital make-up of the electronic states", "method": {"name": "r²SCAN, with Löwdin's projections of the states", "program": "our DFT code", "known_error": "In our tests on 61 crystals, our DFT code and VASP agreed within 0.05 eV on a centre and 1 point on a share nine times in ten, but another choice of orbitals often changes a share by 10 to 60% of itself, and typically moves a centre by 0.1 eV, or by 0.3 for an early metal's d and 0.7 for a metal's p."}, "notes": ["Our DFT code projects the states on free atoms' orbitals, made orthogonal by Löwdin's method, and our own script averages over energy, so counts and shares are approximate.", "A shell's centre is the mean energy of the middle 80% of its filled states, over all its element's atoms, and its marks are the means around their 10% and 90% points. Its count includes its share of the bonds, so a formally empty shell has one too.", "In our tests against measurement (in arXiv:1505.05245 and arXiv:2007.11150), r²SCAN put the d states of Zn and Cd 1.6 to 3.2 eV too high.", "Energies are from the Fermi level, and states are counted down to −12 eV, or −17 for Zn 3d. A shell may have gaps between its marks, so its centre is a mean and needn't be a level. Weight in a distant band can pull a mark far out, and the centre too.", "Densities of states are of both spins, and are converged to about 5%, except beside narrow peaks and in dips. Those at the Fermi level are averaged over about 0.1 eV, so beside a steep edge they take in its tail.", "These states are calculated without spin–orbit coupling, which would split Ir 5d."], "caution": "Some of these results are doubtful; see the notes after them.", "structure": {"cell": {"a": 5.613, "c": 6.114}, "sites": [["Ni", "4c", 0, 0.5, 0], ["Ir", "2a", 0, 0, 0], ["Zn", "8f", 0.25, 0.25, 0.25]], "relaxed_in": "r²SCAN", "starting_structure": "a calculated one from the Alexandria database"}, "values": {"filled_shells": {"Ni 3d": {"electrons_per_atom": 9.1, "centre_eV": -1.54, "lower_mark_eV": -3.2, "upper_mark_eV": -0.8}, "Ir 5d": {"electrons_per_atom": 8.6, "centre_eV": -3.0, "lower_mark_eV": -6.1, "upper_mark_eV": -1.0}, "Zn 3d": {"electrons_per_atom": 10.0, "centre_eV": -7.29, "lower_mark_eV": -7.8, "upper_mark_eV": -6.6}}, "states_at_the_fermi_level_per_eV_per_atom": 0.34, "mean_states_per_eV_per_atom_in_ranges_from_the_fermi_level": {"−1.5 to 0 eV": 1.22, "−0.3 to 0 eV": 0.33, "0 to 0.3 eV": 0.39, "0 to 1.5 eV": 0.3}, "shares_at_the_fermi_level_percent": {"Ni 3d": 42, "Ir 5d": 9, "Zn 3d": 2, "the rest": 46}, "states_at_the_fermi_level_per_eV_per_atom_of_its_element": {"Ni 3d": 0.51, "Ir 5d": 0.23, "Zn 3d": 0.011}}, "ground_state": {"method": "r²SCAN", "program": "our DFT code", "energy_above_hull_meV_per_atom": 37, "magnetic_order": "none"}, "notes_on_the_results": {"notes": ["Within 1.5 eV of the Fermi level the density of states, per eV and atom and averaged over about 0.1 eV, is highest (2.41) at −1.10 eV. It stays above half of that from −1.83 to −0.83 eV, which reaches beyond those 1.5 eV. Within 1.5 eV of the Fermi level it is lowest (0.13) at +0.60 eV.", "The rest of the states lies in shells that aren't named, such as most elements' outer s, or in no orbital, as between the atoms. At the Fermi level it is so large that the named shells are a poor description. Most metals' empty p shells aren't projected on, so their neighbours' counts and shares take in part of that weight."]}, "run_times": {"this_property": ["Our DFT code, r²SCAN single point with density of states (7 atoms, 9×9×9 k-mesh, 17×17×17 k-mesh for the density of states): 15 s on 16 vCPUs (AMD EPYC)."]}}